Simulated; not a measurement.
{"formula": "Y2GeSe4", "space_group": "Fd-3m", "property": "lattice thermal conductivity", "of": {"temperature_K": 600}, "method": {"name": "the phonons' Boltzmann equation with three-phonon, four-phonon and isotope scattering, and wave-like tunnelling between branches, on forces from r²SCAN+rVV10", "program": "The DFT code, phono3py 4.13 and FourPhonon 1.3, with our own scripts for the force constants", "known_error": "In our tests near 300 K, some in PBEsol, crystals that were too anharmonic for this method or had imaginary modes came out at 0.3 to 4 times the measured value."}, "notes": ["The crystal is taken as perfectly ordered, and any mixing of its elements on one kind of site, as in a solid solution, would usually lower the conductivity, and greatly if their masses differ widely.", "Wavevectors q are in the reciprocal axes of the conventional cell.", "The remaining notes are on the crystal's structure and ground state.", "The gap in r²SCAN+rVV10 is typically 20 to 30% too narrow, by our tests."], "caution": "Some of these results are doubtful; see the notes after them.", "values": {"conductivity_W_per_m_K": null}, "structure": {"origin_choice": 2, "cell": {"a": 11.721}, "sites": [["Y", "16c", 0, 0, 0], ["Ge", "8b", 0.375, 0.375, 0.375], ["Se", "32e", 0.2434, 0.2434, 0.2434]], "relaxed_in": "r²SCAN+rVV10", "starting_structure": "a calculated one from the Open Quantum Materials Database"}, "ground_state": {"method": "r²SCAN+rVV10", "program": "dft", "energy_above_hull_meV_per_atom": 92, "magnetic_order": "none"}, "notes_on_the_results": {"notes": ["The conductivity isn't settled, since in displacements as large as thermal motion's at 600 K the cubic forces are 30.2% of the harmonic ones, and we trust force constants of the lattice at rest only up to 30%. Its phonons' widths are on average 5.0% of their frequencies. The fitted force constants give no imaginary phonon.", "The solution itself came to 1.04 W/(m K), as a mean over directions. That and the figures below may be far off, and count as no values. In our tests, crystals that were too anharmonic mostly came out at 0.4 to 0.9 times their measured conductivities, but CuI at 4 times. The force constants were fitted to the forces in 44 randomly displaced supercells, with Born charges found by perturbation theory with r²SCAN.", "The heat capacity is 1.43 MJ/(m³ K). In displacements as large as classical thermal motion's, the cubic forces are 30% of the harmonic ones. The strongest bonds set that figure, which says little of a loosely held atom. Over all the modes, most of which carry little heat, the phonons' widths are on average 5.0% of their frequencies. Four-phonon collisions make 12% of the scattering of those that carry the heat.", "Half of the heat is carried by phonons below 34 cm⁻¹, and nine tenths below 113, in a spectrum that reaches 232. Half is carried by free paths of over 6.7 nm, in modes that hold 2.2% of the heat capacity. Half is carried by phonons that are faster than 1.6 km/s, and half by those that live longer than 3.3 ps. These medians follow whichever modes still carry the heat, so more scattering can raise them.", "By frequency, in steps of 20 cm⁻¹ from zero, the shares of the heat are 14, 43, 11, 13, 7, 3, 2 and 1%, with 5% above 160. By branch, counted from the lowest at each wavevector, the first 6 carry 15, 22, 25, 1, 4 and 7%, and the other 36 together 26%.", "These are the 8 modes with the largest shares of the heat on this mesh of 729 wavevectors, each with its number of equivalent wavevectors, its frequency, speed and lifetime, and their joint share: branch 3 at q = (1/9, 1/9, 1/9), ×8, 20 cm⁻¹, 3.7 km/s, 24 ps, 8.7%; branch 3 at q = (2/9, 0, 0), ×6, 24 cm⁻¹, 3.7 km/s, 16 ps, 4.0%; branch 3 at q = (1/3, 1/9, 1/9), ×24, 37 cm⁻¹, 3.0 km/s, 6.9 ps, 3.6%; branch 3 at q = (2/9, 2/9, 0), ×12, 32 cm⁻¹, 3.2 km/s, 9.7 ps, 3.0%; branch 2 at q = (1/3, 1/9, 1/9), ×24, 16 cm⁻¹, 1.7 km/s, 14 ps, 2.2%; branch 2 at q = (1/9, 1/9, 1/9), ×8, 8 cm⁻¹, 1.5 km/s, 37 ps, 2.1%; branch 1 at q = (1/9, 1/9, 1/9), ×8, 8 cm⁻¹, 1.5 km/s, 37 ps, 2.1%; branch 1 at q = (2/9, 2/9, 0), ×12, 13 cm⁻¹, 1.6 km/s, 21 ps, 1.7%. The modes nearest Γ also stand for the longer waves that the mesh misses, so their shares, and those of the lowest frequencies, depend on the mesh.", "It would be 11% higher without four-phonon scattering, the same with one isotope of each element, and 1% lower by relaxation times, which treat every collision as resisting the flow. Tunnelling between modes gives 25% of it, or 0.26 W/(m K), which is left out of the shares of the heat above. Our own correction for the longest sound waves, which phono3py's mesh samples poorly, gives 7% of the conductivity. In grains of 100 nm, whose walls scatter every phonon, it is 0.92 W/(m K), or 88% as much. That includes 0.26 W/(m K) of tunnelling, which was calculated again with the walls' scattering added to the modes' widths. Of the heat in those grains, tunnelling aside, half is carried below 38 cm⁻¹ and nine tenths below 123, and the lowest three branches carry 56%. Tunnelling isn't calculated again for the mean values without four-phonon scattering and with one isotope of each element, but is held at 0.26 W/(m K).", "By the fitted force constants, the lowest optical mode at Γ is 51 cm⁻¹, with 52% of its kinetic energy on Se and 48% on Y; and the lowest mode of the waves that double the cell, at X, is 12 cm⁻¹, moving the atoms mostly across the wavevector, with 65% of its kinetic energy on Se and 35% on Y. Under 40 cm⁻¹ the fit can be off by tens of cm⁻¹, and can hide a weak instability. A mode can be low because its atoms are heavy, so these shares needn't show which atom is held most loosely.", "At 600 K its phonons are strongly damped. Heat then also shifts their frequencies, which is left out, and can change the value by a third or more.", "In its harmonic spectrum, by frozen waves, a mode at Γ or on the zone's boundary is too soft, beside the calculation's noise, to be sure of its frequency or that it's real."]}, "run_times": {"this_property": ["Drawing of randomly displaced supercells: 1 s on 4 vCPUs (AMD EPYC).", "r²SCAN+rVV10 single point, 48 runs: from 5 s (42 atoms, 4 k-points) to 3.0 min (70 atoms, 12 k-points) on 16 vCPUs, summing to 20 min.", "r²SCAN DFPT permittivity and Born charges with their ground state (14 atoms, 4×4×4 k-mesh, further k-points of its own for the field's response): 31 s on 16 vCPUs (AMD EPYC).", "phono3py and FourPhonon, phonon Boltzmann transport with three-phonon scattering and randomly sampled four-phonon processes, after a fit of force constants to given forces (14 atoms, 729 three-phonon q-points): 84 s on 16 vCPUs (AMD EPYC).", "Together these used 5.9 vCPU-hours."]}}